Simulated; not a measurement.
{"formula": "Cr2AlC", "space_group": "P6_3/mmc", "property": "Bader charges", "method": {"name": "r²SCAN, with Bader's analysis of the density", "program": "our DFT code", "known_error": "In our tests on over 100 crystals, our DFT code's and VASP's mean charges of an element differed by 0.01 e in the median, and by about 0.3 e at most, in perchlorates, where our DFT code's match a calculation with all the electrons."}, "notes": ["A Bader charge is not an oxidation state: in a salt it's usually smaller, and in an alloy it also counts how the atoms share the space.", "Our own script averages the atoms' charges, and gives any maximum of the density on a bond between two like atoms of a non-metal or metalloid to those atoms.", "Electrons between the atoms, as in an electride, count as an atom's unless the density has a maximum there.", "The remaining notes are on the crystal's structure and ground state.", "r²SCAN can give a metal moments that are too large, or that the real one lacks, and can choose the wrong order."], "caution": "The crystal's structure or ground state is in some doubt; see the notes after the results.", "values": {"mean_charges_e": {"Cr": 0.6, "Al": 0.32, "C": -1.52}, "mean_basin_volumes_Å3": {"Cr": 11.1, "Al": 13.4, "C": 9.4}}, "structure": {"cell": {"a": 2.852, "c": 12.795}, "sites": [["Cr", "4f", "1/3", "2/3", 0.5857], ["Al", "2c", "1/3", "2/3", 0.25], ["C", "2a", 0, 0, 0]], "relaxed_in": "r²SCAN", "starting_structure": "a calculated one from the Materials Project"}, "ground_state": {"method": "r²SCAN", "program": "our DFT code", "energy_above_hull_meV_per_atom": 0, "magnetic_order": "antiferromagnetic"}, "notes_on_the_results": {"notes": ["The remaining notes are on the crystal's structure and ground state.", "In its magnetic order, a distortion strains the crystal by up to 0.2% and shifts atoms by up to 0.04 Å, which is averaged out in the structure that is given."]}, "run_times": {"this_property": ["Our DFT code, r²SCAN single point with Bader charges (16 atoms, 504 k-points, spin-polarised): 30 s on 16 vCPUs (AMD EPYC)."]}}